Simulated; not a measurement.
{"material": "amorphous Dy₀.₈Zr₀.₂O₁.₆ on GaN", "family": "amorphous insulators on GaN and silicon carbide", "design": {"channel": "GaN", "host": "Dy", "guest": "Zr", "share": 0.2, "nitrogen": 0}, "what": "one periodic stack of partly crystallised Dy₀.₈Zr₀.₂O₁.₆ and GaN(0001), with two interfaces", "formula": "Dy32Ga120Zr8H18N120O73", "method": "Quenched from the melt with the learned potential PET-MAD, and partly relaxed in r²SCAN (our DFT code) with the channel's inner planes held. The barriers use this stack's line-up, HSE06 edges for the channel, and dielectric-dependent PBE0 edges for the vibrating glass. The channel is two mirrored halves, whose backs are capped with hydrogen and face each other across a gap.", "check_against_measurements": {"summary": "Barriers for holes were compared with 18 photoemission values from three groups, mostly of simple oxides on GaN. A change of insulator within one group's values was 0.63 eV off, against 1.03 eV for predicting no change, but among the metal oxides alone it was hardly better than predicting no change. Barriers for electrons failed the same check (1.6 eV off, no better than no change), and oxynitrides, the interface's own dipole and the other properties are unchecked.", "properties": {"barrier for holes": {"bar": "missed, with an error in a change of 0.63 eV, where 0.5 was allowed and predicting no change gives 1.03", "least_change_taken_as_resolved": "0.65 eV"}}, "failed": {"barrier for electrons": "an error in a change of 1.63 eV, against a bar of 0.50 and 1.60 for predicting no change"}}, "known_limit": "Against 12 measured cases on GaN and SiC, ten of this method's conduction edges were within about 0.8 eV, as often high as low. MgO's was about 3 eV too low, and that of an oxide of Al and Ti 1.5 eV too high. So a change in the barrier for electrons between insulators was no better than predicting none. Where our DFT code holds a lanthanide's 4f shell in the core, it uses pslibrary's PAW files with an added f projector. That projector was set by agreement with VASP, so a repeat in VASP isn't wholly independent.", "caveats": ["The learned potential treated Dy as Y. DFT has Dy with its 4f shell in the core, so the edges leave out any 4f levels.", "By our own rule, a cell is partly crystallised if its cations' strongest Bragg peak is over half a perfect crystal's. Glassy ones have 0.15 to 0.4 of it, and some lie between.", "The hybrid's gaps of these glasses can miss those of real films by about 2 eV either way. Silica's is 9.9 eV against a measured 8.9 (Afanas'ev and Stesmans, 2000), and MgO's barriers on GaN are 2.3 eV for holes and 0.1 for electrons, against a measured 1.2 and 2.8 (Supardan and colleagues, 2019)."], "quench_ps": 13.8, "partly_crystallised": true, "strongest_bragg_peak_of_the_cations": 0.592, "barriers_ev": {"electrons": 1.116, "holes": 1.594}, "r2scan_gap_at_one_k_point_ev": 2.358, "largest_force_left_ev_angstrom": 0.08, "structure_from_learned_potential": {"lattice_angstrom": [[9.567, 5.524, 0.0], [-9.567, 5.524, 0.0], [0.0, 0.0, 45.45]], "sites_fractional": [["Ga", 0.0008, 0.5007, 0.6173], ["Ga", 0.1622, 0.8358, 0.6179], ["Ga", 0.9956, 0.9967, 0.6167], ["Ga", 0.1604, 0.325, 0.6167], ["Ga", 0.3314, 0.6655, 0.6162], ["Ga", 0.3384, 0.1661, 0.6159], ["Ga", 0.4994, 0.4987, 0.6173], ["Ga", 0.6697, 0.835, 0.6176], ["Ga", 0.4985, 0.9966, 0.6183], ["Ga", 0.6642, 0.3274, 0.6183], ["Ga", 0.8315, 0.6614, 0.6149], ["Ga", 0.8331, 0.1691, 0.619], ["N", 0.166, 0.6693, 0.6035], ["N", 0.3329, 0.9962, 0.6031], ["N", 0.1669, 0.1615, 0.6031], ["N", 0.3295, 0.496, 0.6038], ["N", 0.4999, 0.8314, 0.6036], ["N", 0.5025, 0.3345, 0.6028], ["N", 0.6647, 0.6664, 0.6031], ["N", 0.8333, 0.0036, 0.6032], ["N", 0.6647, 0.1625, 0.6038], ["N", 0.8311, 0.4923, 0.6029], ["N", 0.9964, 0.8319, 0.6023], ["N", 0.9986, 0.3327, 0.6032], ["Ga", 0.1663, 0.6672, 0.5604], ["Ga", 0.3334, 0.999, 0.5603], ["Ga", 0.1667, 0.1658, 0.5602], ["Ga", 0.3329, 0.4993, 0.5604], ["Ga", 0.5004, 0.8336, 0.5605], ["Ga", 0.501, 0.3338, 0.5601], ["Ga", 0.6661, 0.6669, 0.5602], ["Ga", 0.8334, 0.0009, 0.5604], ["Ga", 0.6666, 0.1661, 0.5608], ["Ga", 0.8329, 0.4981, 0.5602], ["Ga", 0.0001, 0.8336, 0.5598], ["Ga", 0.9994, 0.333, 0.5604], ["N", 0.0, 0.5, 0.5461], ["N", 0.1667, 0.8333, 0.5461], ["N", 0.0, 0.0, 0.5461], ["N", 0.1667, 0.3333, 0.5461], ["N", 0.3333, 0.6667, 0.5461], ["N", 0.3333, 0.1667, 0.5461], ["N", 0.5, 0.5, 0.5461], ["N", 0.6667, 0.8333, 0.5461], ["N", 0.5, 0.0, 0.5461], ["N", 0.6667, 0.3333, 0.5461], ["N", 0.8333, 0.6667, 0.5461], ["N", 0.8333, 0.1667, 0.5461], ["Ga", 0.0, 0.5, 0.503], ["Ga", 0.1667, 0.8333, 0.503], ["Ga", 0.0, 0.0, 0.503], ["Ga", 0.1667, 0.3333, 0.503], ["Ga", 0.3333, 0.6667, 0.503], ["Ga", 0.3333, 0.1667, 0.503], ["Ga", 0.5, 0.5, 0.503], ["Ga", 0.6667, 0.8333, 0.503], ["Ga", 0.5, 0.0, 0.503], ["Ga", 0.6667, 0.3333, 0.503], ["Ga", 0.8333, 0.6667, 0.503], ["Ga", 0.8333, 0.1667, 0.503], ["N", 0.1667, 0.6667, 0.489], ["N", 0.3333, 1.0, 0.489], ["N", 0.1667, 0.1667, 0.489], ["N", 0.3333, 0.5, 0.489], ["N", 0.5, 0.8333, 0.489], ["N", 0.5, 0.3333, 0.489], ["N", 0.6667, 0.6667, 0.489], ["N", 0.8333, 1.0, 0.489], ["N", 0.6667, 0.1667, 0.489], ["N", 0.8333, 0.5, 0.489], ["N", 0.0, 0.8333, 0.489], ["N", 1.0, 0.3333, 0.489], ["Ga", 0.1667, 0.6667, 0.4459], ["Ga", 0.3333, 1.0, 0.4459], ["Ga", 0.1667, 0.1667, 0.4459], ["Ga", 0.3333, 0.5, 0.4459], ["Ga", 0.5, 0.8333, 0.4459], ["Ga", 0.5, 0.3333, 0.4459], ["Ga", 0.6667, 0.6667, 0.4459], ["Ga", 0.8333, 1.0, 0.4459], ["Ga", 0.6667, 0.1667, 0.4459], ["Ga", 0.8333, 0.5, 0.4459], ["Ga", 0.0, 0.8333, 0.4459], ["Ga", 1.0, 0.3333, 0.4459], ["N", 0.0, 0.5, 0.4318], ["N", 0.1667, 0.8333, 0.4318], ["N", 0.0, 0.0, 0.4318], ["N", 0.1667, 0.3333, 0.4318], ["N", 0.3333, 0.6667, 0.4318], ["N", 0.3333, 0.1667, 0.4318], ["N", 0.5, 0.5, 0.4318], ["N", 0.6667, 0.8333, 0.4318], ["N", 0.5, 0.0, 0.4318], ["N", 0.6667, 0.3333, 0.4318], ["N", 0.8333, 0.6667, 0.4318], ["N", 0.8333, 0.1667, 0.4318], ["Ga", 0.0, 0.5, 0.3888], ["Ga", 0.1667, 0.8333, 0.3888], ["Ga", 0.0, 0.0, 0.3888], ["Ga", 0.1667, 0.3333, 0.3888], ["Ga", 0.3333, 0.6667, 0.3888], ["Ga", 0.3333, 0.1667, 0.3888], ["Ga", 0.5, 0.5, 0.3888], ["Ga", 0.6667, 0.8333, 0.3888], ["Ga", 0.5, 0.0, 0.3888], ["Ga", 0.6667, 0.3333, 0.3888], ["Ga", 0.8333, 0.6667, 0.3888], ["Ga", 0.8333, 0.1667, 0.3888], ["N", 0.1667, 0.6667, 0.3747], ["N", 0.3333, 1.0, 0.3747], ["N", 0.1667, 0.1667, 0.3747], ["N", 0.3333, 0.5, 0.3747], ["N", 0.5, 0.8333, 0.3747], ["N", 0.5, 0.3333, 0.3747], ["N", 0.6667, 0.6667, 0.3747], ["N", 0.8333, 1.0, 0.3747], ["N", 0.6667, 0.1667, 0.3747], ["N", 0.8333, 0.5, 0.3747], ["N", 0.0, 0.8333, 0.3747], ["N", 1.0, 0.3333, 0.3747], ["H", 0.3333, 1.0, 0.3522], ["H", 0.1667, 0.1667, 0.3522], ["H", 0.3333, 0.5, 0.3522], ["H", 0.5, 0.8333, 0.3522], ["H", 0.6667, 0.6667, 0.3522], ["H", 0.6667, 0.1667, 0.3522], ["H", 0.8333, 0.5, 0.3522], ["H", 0.0, 0.8333, 0.3522], ["H", 1.0, 0.3333, 0.3522], ["Ga", 0.0018, 0.5107, 0.9983], ["Ga", 0.1647, 0.8398, 0.999], ["Ga", 0.0036, 0.0082, 0.9998], ["Ga", 0.1725, 0.3396, 0.9995], ["Ga", 0.3324, 0.6724, 0.0008], ["Ga", 0.3369, 0.1641, 0.0022], ["Ga", 0.5, 0.4965, 0.9999], ["Ga", 0.6608, 0.825, 0.0009], ["Ga", 0.5043, 0.9971, 0.0004], ["Ga", 0.6654, 0.3292, 0.9992], ["Ga", 0.8351, 0.6727, 0.9994], ["Ga", 0.8357, 0.1698, 0.9993], ["N", 0.1652, 0.6729, 0.014], ["N", 0.3355, 0.9963, 0.0145], ["N", 0.1704, 0.172, 0.0141], ["N", 0.3365, 0.5048, 0.0138], ["N", 0.5002, 0.8321, 0.0156], ["N", 0.5017, 0.3325, 0.0147], ["N", 0.6666, 0.6625, 0.0145], ["N", 0.8316, 0.999, 0.013], ["N", 0.6696, 0.1675, 0.0143], ["N", 0.8318, 0.5023, 0.0125], ["N", 0.999, 0.8386, 0.014], ["N", 0.0036, 0.3404, 0.0125], ["Ga", 0.1663, 0.6675, 0.0568], ["Ga", 0.3335, 0.9986, 0.0572], ["Ga", 0.167, 0.1675, 0.0572], ["Ga", 0.334, 0.5007, 0.0569], ["Ga", 0.5, 0.8333, 0.0577], ["Ga", 0.5008, 0.3337, 0.0573], ["Ga", 0.6668, 0.6659, 0.0572], ["Ga", 0.833, 0.9999, 0.0565], ["Ga", 0.6671, 0.1669, 0.057], ["Ga", 0.8332, 0.5003, 0.0562], ["Ga", 1.0, 0.8339, 0.0569], ["Ga", 0.0006, 0.3347, 0.0562], ["N", 0.0, 0.5, 0.0712], ["N", 0.1667, 0.8333, 0.0712], ["N", 0.0, 0.0, 0.0712], ["N", 0.1667, 0.3333, 0.0712], ["N", 0.3333, 0.6667, 0.0712], ["N", 0.3333, 0.1667, 0.0712], ["N", 0.5, 0.5, 0.0712], ["N", 0.6667, 0.8333, 0.0712], ["N", 0.5, 0.0, 0.0712], ["N", 0.6667, 0.3333, 0.0712], ["N", 0.8333, 0.6667, 0.0712], ["N", 0.8333, 0.1667, 0.0712], ["Ga", 0.0, 0.5, 0.1143], ["Ga", 0.1667, 0.8333, 0.1143], ["Ga", 0.0, 0.0, 0.1143], ["Ga", 0.1667, 0.3333, 0.1143], ["Ga", 0.3333, 0.6667, 0.1143], ["Ga", 0.3333, 0.1667, 0.1143], ["Ga", 0.5, 0.5, 0.1143], ["Ga", 0.6667, 0.8333, 0.1143], ["Ga", 0.5, 0.0, 0.1143], ["Ga", 0.6667, 0.3333, 0.1143], ["Ga", 0.8333, 0.6667, 0.1143], ["Ga", 0.8333, 0.1667, 0.1143], ["N", 0.1667, 0.6667, 0.1284], ["N", 0.3333, 1.0, 0.1284], ["N", 0.1667, 0.1667, 0.1284], ["N", 0.3333, 0.5, 0.1284], ["N", 0.5, 0.8333, 0.1284], ["N", 0.5, 0.3333, 0.1284], ["N", 0.6667, 0.6667, 0.1284], ["N", 0.8333, 1.0, 0.1284], ["N", 0.6667, 0.1667, 0.1284], ["N", 0.8333, 0.5, 0.1284], ["N", 0.0, 0.8333, 0.1284], ["N", 1.0, 0.3333, 0.1284], ["Ga", 0.1667, 0.6667, 0.1714], ["Ga", 0.3333, 1.0, 0.1714], ["Ga", 0.1667, 0.1667, 0.1714], ["Ga", 0.3333, 0.5, 0.1714], ["Ga", 0.5, 0.8333, 0.1714], ["Ga", 0.5, 0.3333, 0.1714], ["Ga", 0.6667, 0.6667, 0.1714], ["Ga", 0.8333, 1.0, 0.1714], ["Ga", 0.6667, 0.1667, 0.1714], ["Ga", 0.8333, 0.5, 0.1714], ["Ga", 0.0, 0.8333, 0.1714], ["Ga", 1.0, 0.3333, 0.1714], ["N", 0.0, 0.5, 0.1855], ["N", 0.1667, 0.8333, 0.1855], ["N", 0.0, 0.0, 0.1855], ["N", 0.1667, 0.3333, 0.1855], ["N", 0.3333, 0.6667, 0.1855], ["N", 0.3333, 0.1667, 0.1855], ["N", 0.5, 0.5, 0.1855], ["N", 0.6667, 0.8333, 0.1855], ["N", 0.5, 0.0, 0.1855], ["N", 0.6667, 0.3333, 0.1855], ["N", 0.8333, 0.6667, 0.1855], ["N", 0.8333, 0.1667, 0.1855], ["Ga", 0.0, 0.5, 0.2286], ["Ga", 0.1667, 0.8333, 0.2286], ["Ga", 0.0, 0.0, 0.2286], ["Ga", 0.1667, 0.3333, 0.2286], ["Ga", 0.3333, 0.6667, 0.2286], ["Ga", 0.3333, 0.1667, 0.2286], ["Ga", 0.5, 0.5, 0.2286], ["Ga", 0.6667, 0.8333, 0.2286], ["Ga", 0.5, 0.0, 0.2286], ["Ga", 0.6667, 0.3333, 0.2286], ["Ga", 0.8333, 0.6667, 0.2286], ["Ga", 0.8333, 0.1667, 0.2286], ["N", 0.1667, 0.6667, 0.2427], ["N", 0.3333, 1.0, 0.2427], ["N", 0.1667, 0.1667, 0.2427], ["N", 0.3333, 0.5, 0.2427], ["N", 0.5, 0.8333, 0.2427], ["N", 0.5, 0.3333, 0.2427], ["N", 0.6667, 0.6667, 0.2427], ["N", 0.8333, 1.0, 0.2427], ["N", 0.6667, 0.1667, 0.2427], ["N", 0.8333, 0.5, 0.2427], ["N", 0.0, 0.8333, 0.2427], ["N", 1.0, 0.3333, 0.2427], ["H", 0.3333, 1.0, 0.2651], ["H", 0.1667, 0.1667, 0.2651], ["H", 0.3333, 0.5, 0.2651], ["H", 0.5, 0.8333, 0.2651], ["H", 0.6667, 0.6667, 0.2651], ["H", 0.6667, 0.1667, 0.2651], ["H", 0.8333, 0.5, 0.2651], ["H", 0.0, 0.8333, 0.2651], ["H", 1.0, 0.3333, 0.2651], ["O", 0.6486, 0.3064, 0.6594], ["Zr", 0.7721, 0.2732, 0.873], ["O", 0.361, 0.8505, 0.7142], ["O", 0.2175, 0.1272, 0.7703], ["O", 0.6529, 0.3161, 0.9585], ["O", 0.6161, 0.1302, 0.7205], ["Dy", 0.9573, 0.0882, 0.8738], ["O", 0.3242, 0.0972, 0.7127], ["O", 0.4966, 0.9922, 0.6596], ["O", 0.0692, 0.7944, 0.8373], ["O", 0.6447, 0.1106, 0.9012], ["O", 0.3428, 0.9223, 0.9017], ["Dy", 0.2397, 0.2091, 0.935], ["O", 0.1499, 0.2984, 0.6571], ["O", 0.9312, 0.2082, 0.7163], ["Dy", 0.3957, 0.2982, 0.7444], ["Dy", 0.6317, 0.6976, 0.7441], ["O", 0.7059, 0.7243, 0.7914], ["Dy", 0.1941, 0.7241, 0.9305], ["Dy", 0.5187, 0.9418, 0.751], ["O", 0.6648, 0.8964, 0.7226], ["O", 0.4345, 0.6173, 0.7162], ["O", 0.7643, 0.5209, 0.7627], ["Dy", 0.681, 0.4963, 0.9357], ["O", 0.3239, 0.685, 0.9606], ["Dy", 0.3107, 0.4739, 0.6805], ["O", 0.6551, 0.1215, 0.7817], ["Zr", 0.2741, 0.5471, 0.7497], ["Dy", 0.1835, 0.7046, 0.6848], ["O", 0.6257, 0.2782, 0.843], ["O", 0.5815, 0.7955, 0.8466], ["O", 0.7665, 0.1171, 0.8471], ["O", 0.0877, 0.2566, 0.8415], ["Dy", 0.4657, 0.6492, 0.8128], ["O", 0.6301, 0.7913, 0.9612], ["Dy", 0.1927, 0.9341, 0.7447], ["O", 0.011, 0.535, 0.9573], ["O", 0.1806, 0.3686, 0.7735], ["Dy", 0.9163, 0.8635, 0.8058], ["O", 0.0203, 0.9963, 0.7161], ["O", 0.3133, 0.1465, 0.8381], ["O", 0.3593, 0.1639, 0.6561], ["Dy", 0.0534, 0.168, 0.7481], ["O", 0.2651, 0.6141, 0.8295], ["Dy", 0.5285, 0.3828, 0.8683], ["O", 0.3453, 0.9447, 0.7771], ["Dy", 0.7005, 0.9793, 0.9368], ["O", 0.1528, 0.62, 0.767], ["Zr", 0.697, 0.2964, 0.7501], ["Zr", 0.9445, 0.3599, 0.6897], ["Dy", 0.9116, 0.6202, 0.8645], ["O", 0.3421, 0.1416, 0.9624], ["O", 0.9487, 0.273, 0.8934], ["O", 0.4379, 0.728, 0.7707], ["Dy", 0.2424, 0.2645, 0.8115], ["O", 0.9343, 0.0657, 0.7889], ["O", 0.8497, 0.4354, 0.7151], ["Dy", 0.0177, 0.365, 0.9378], ["O", 0.135, 0.8472, 0.9583], ["O", 0.3345, 0.6662, 0.6578], ["Dy", 0.51, 0.8201, 0.6854], ["O", 0.5563, 0.8052, 0.9034], ["O", 0.4366, 0.4447, 0.8298], ["O", 0.7491, 0.4323, 0.8937], ["O", 0.0314, 0.7602, 0.9012], ["O", 0.8313, 0.6405, 0.6543], ["Dy", 0.8614, 0.2071, 0.804], ["Dy", 0.4507, 0.627, 0.935], ["O", 0.1402, 0.8393, 0.6583], ["Zr", 0.9805, 0.8646, 0.9335], ["O", 0.8529, 0.1744, 0.9587], ["O", 0.1451, 0.5049, 0.7105], ["O", 0.5385, 0.285, 0.7783], ["O", 0.4699, 0.4991, 0.7691], ["O", 0.9845, 0.991, 0.6578], ["Dy", 0.1347, 0.4584, 0.862], ["O", 0.3712, 0.9249, 0.8387], ["Dy", 0.2108, 0.7627, 0.8071], ["O", 0.0534, 0.7337, 0.7179], ["Dy", 0.2156, 0.9624, 0.8696], ["O", 0.837, 0.6933, 0.9571], ["O", 0.0256, 0.7727, 0.7766], ["Dy", 0.9472, 0.8021, 0.6854], ["O", 0.8445, 0.1912, 0.66], ["Zr", 0.6906, 0.756, 0.8758], ["O", 0.886, 0.3724, 0.7709], ["O", 0.7201, 0.6011, 0.8471], ["Dy", 0.6668, 0.4947, 0.6826], ["Dy", 0.8376, 0.0232, 0.6883], ["O", 0.5671, 0.3341, 0.7164], ["O", 0.4951, 0.4943, 0.6581], ["Dy", 0.1845, 0.1369, 0.6815], ["Dy", 0.5123, 0.926, 0.872], ["O", 0.9393, 0.4461, 0.8491], ["O", 0.1876, 0.3512, 0.9579], ["O", 0.4983, 0.4833, 0.959], ["O", 0.0235, 0.5095, 0.6579], ["Zr", 0.4973, 0.1442, 0.6862], ["O", 0.8286, 0.8983, 0.908], ["O", 0.5844, 0.5721, 0.8996], ["O", 0.4228, 0.2565, 0.9058], ["O", 0.5322, 0.9945, 0.9606], ["Dy", 0.6376, 0.4979, 0.8005], ["Dy", 0.471, 0.1149, 0.8113], ["O", 0.8743, 0.8912, 0.8511], ["O", 0.6841, 0.861, 0.6578], ["O", 0.7544, 0.6814, 0.7101], ["O", 0.0286, 0.0309, 0.9587], ["Zr", 0.9639, 0.5866, 0.7516], ["Dy", 0.491, 0.1267, 0.9329], ["O", 0.1135, 0.0547, 0.8997], ["O", 0.1998, 0.5447, 0.9059], ["O", 0.244, 0.3074, 0.7151]]}, "structure_after_r2scan": {"lattice_angstrom": [[9.567, 5.524, 0.0], [-9.567, 5.524, 0.0], [0.0, 0.0, 45.45]], "sites_fractional": [["Ga", 0.0014, 0.5007, 0.6174], ["Ga", 0.1633, 0.8365, 0.6181], ["Ga", 0.9963, 0.9968, 0.6169], ["Ga", 0.1607, 0.3249, 0.6169], ["Ga", 0.3325, 0.6663, 0.6162], ["Ga", 0.3398, 0.1672, 0.6162], ["Ga", 0.5009, 0.4995, 0.6172], ["Ga", 0.6701, 0.8353, 0.6178], ["Ga", 0.4994, 0.9978, 0.6187], ["Ga", 0.6659, 0.3286, 0.6186], ["Ga", 0.8325, 0.6618, 0.6151], ["Ga", 0.8335, 0.1689, 0.6189], ["N", 0.1668, 0.6698, 0.6036], ["N", 0.334, 0.9974, 0.6034], ["N", 0.1678, 0.1618, 0.6034], ["N", 0.3303, 0.4964, 0.604], ["N", 0.5009, 0.8326, 0.6038], ["N", 0.504, 0.3353, 0.6029], ["N", 0.666, 0.6672, 0.6032], ["N", 0.8342, 0.0037, 0.6034], ["N", 0.6654, 0.1633, 0.604], ["N", 0.8323, 0.4933, 0.603], ["N", 0.9974, 0.8322, 0.6025], ["N", 0.9992, 0.3327, 0.6033], ["Ga", 0.1664, 0.6674, 0.5605], ["Ga", 0.3336, 0.9992, 0.5605], ["Ga", 0.1668, 0.1658, 0.5603], ["Ga", 0.3329, 0.4993, 0.5605], ["Ga", 0.5006, 0.834, 0.5606], ["Ga", 0.5012, 0.3339, 0.5602], ["Ga", 0.6664, 0.6671, 0.5603], ["Ga", 0.8335, 0.001, 0.5605], ["Ga", 0.6666, 0.1663, 0.5609], ["Ga", 0.8329, 0.4982, 0.5602], ["Ga", 0.0001, 0.8336, 0.5599], ["Ga", 0.9994, 0.333, 0.5604], ["N", 0.0, 0.5, 0.5461], ["N", 0.1667, 0.8333, 0.5461], ["N", 0.0, 0.0, 0.5461], ["N", 0.1667, 0.3333, 0.5461], ["N", 0.3333, 0.6667, 0.5461], ["N", 0.3333, 0.1667, 0.5461], ["N", 0.5, 0.5, 0.5461], ["N", 0.6667, 0.8333, 0.5461], ["N", 0.5, 0.0, 0.5461], ["N", 0.6667, 0.3333, 0.5461], ["N", 0.8333, 0.6667, 0.5461], ["N", 0.8333, 0.1667, 0.5461], ["Ga", 0.0, 0.5, 0.503], ["Ga", 0.1667, 0.8333, 0.503], ["Ga", 0.0, 0.0, 0.503], ["Ga", 0.1667, 0.3333, 0.503], ["Ga", 0.3333, 0.6667, 0.503], ["Ga", 0.3333, 0.1667, 0.503], ["Ga", 0.5, 0.5, 0.503], ["Ga", 0.6667, 0.8333, 0.503], ["Ga", 0.5, 0.0, 0.503], ["Ga", 0.6667, 0.3333, 0.503], ["Ga", 0.8333, 0.6667, 0.503], ["Ga", 0.8333, 0.1667, 0.503], ["N", 0.1667, 0.6667, 0.489], ["N", 0.3333, 1.0, 0.489], ["N", 0.1667, 0.1667, 0.489], ["N", 0.3333, 0.5, 0.489], ["N", 0.5, 0.8333, 0.489], ["N", 0.5, 0.3333, 0.489], ["N", 0.6667, 0.6667, 0.489], ["N", 0.8333, 1.0, 0.489], ["N", 0.6667, 0.1667, 0.489], ["N", 0.8333, 0.5, 0.489], ["N", 0.0, 0.8333, 0.489], ["N", 1.0, 0.3333, 0.489], ["Ga", 0.1667, 0.6667, 0.4459], ["Ga", 0.3333, 1.0, 0.4459], ["Ga", 0.1667, 0.1667, 0.4459], ["Ga", 0.3333, 0.5, 0.4459], ["Ga", 0.5, 0.8333, 0.4459], ["Ga", 0.5, 0.3333, 0.4459], ["Ga", 0.6667, 0.6667, 0.4459], ["Ga", 0.8333, 1.0, 0.4459], ["Ga", 0.6667, 0.1667, 0.4459], ["Ga", 0.8333, 0.5, 0.4459], ["Ga", 0.0, 0.8333, 0.4459], ["Ga", 1.0, 0.3333, 0.4459], ["N", 0.0, 0.5, 0.4318], ["N", 0.1667, 0.8333, 0.4318], ["N", 0.0, 0.0, 0.4318], ["N", 0.1667, 0.3333, 0.4318], ["N", 0.3333, 0.6667, 0.4318], ["N", 0.3333, 0.1667, 0.4318], ["N", 0.5, 0.5, 0.4318], ["N", 0.6667, 0.8333, 0.4318], ["N", 0.5, 0.0, 0.4318], ["N", 0.6667, 0.3333, 0.4318], ["N", 0.8333, 0.6667, 0.4318], ["N", 0.8333, 0.1667, 0.4318], ["Ga", 0.0, 0.5, 0.3888], ["Ga", 0.1667, 0.8333, 0.3888], ["Ga", 0.0, 0.0, 0.3888], ["Ga", 0.1667, 0.3333, 0.3888], ["Ga", 0.3333, 0.6667, 0.3888], ["Ga", 0.3333, 0.1667, 0.3888], ["Ga", 0.5, 0.5, 0.3888], ["Ga", 0.6667, 0.8333, 0.3888], ["Ga", 0.5, 0.0, 0.3888], ["Ga", 0.6667, 0.3333, 0.3888], ["Ga", 0.8333, 0.6667, 0.3888], ["Ga", 0.8333, 0.1667, 0.3888], ["N", 0.1667, 0.6667, 0.3747], ["N", 0.3333, 1.0, 0.3747], ["N", 0.1667, 0.1667, 0.3747], ["N", 0.3333, 0.5, 0.3747], ["N", 0.5, 0.8333, 0.3747], ["N", 0.5, 0.3333, 0.3747], ["N", 0.6667, 0.6667, 0.3747], ["N", 0.8333, 1.0, 0.3747], ["N", 0.6667, 0.1667, 0.3747], ["N", 0.8333, 0.5, 0.3747], ["N", 0.0, 0.8333, 0.3747], ["N", 1.0, 0.3333, 0.3747], ["H", 0.3333, 1.0, 0.3522], ["H", 0.1667, 0.1667, 0.3522], ["H", 0.3333, 0.5, 0.3522], ["H", 0.5, 0.8333, 0.3522], ["H", 0.6667, 0.6667, 0.3522], ["H", 0.6667, 0.1667, 0.3522], ["H", 0.8333, 0.5, 0.3522], ["H", 0.0, 0.8333, 0.3522], ["H", 1.0, 0.3333, 0.3522], ["Ga", 0.0015, 0.5102, 0.9984], ["Ga", 0.1643, 0.8391, 0.9989], ["Ga", 0.0026, 0.007, 0.9997], ["Ga", 0.1721, 0.339, 0.9999], ["Ga", 0.3321, 0.6725, 0.0008], ["Ga", 0.3361, 0.1638, 0.0022], ["Ga", 0.4993, 0.4971, 0.0001], ["Ga", 0.6601, 0.8251, 0.0008], ["Ga", 0.5042, 0.9975, 0.0005], ["Ga", 0.6646, 0.329, 0.9992], ["Ga", 0.8342, 0.672, 0.9991], ["Ga", 0.8352, 0.1696, 0.9996], ["N", 0.1649, 0.6729, 0.014], ["N", 0.3351, 0.9961, 0.0144], ["N", 0.1696, 0.171, 0.0142], ["N", 0.336, 0.505, 0.0139], ["N", 0.4998, 0.8322, 0.0157], ["N", 0.5009, 0.3326, 0.0147], ["N", 0.6665, 0.663, 0.0144], ["N", 0.8313, 0.9988, 0.013], ["N", 0.6694, 0.1678, 0.0145], ["N", 0.8315, 0.5022, 0.0125], ["N", 0.9986, 0.8378, 0.0138], ["N", 0.0034, 0.3403, 0.0127], ["Ga", 0.1662, 0.6677, 0.0568], ["Ga", 0.3335, 0.9985, 0.0572], ["Ga", 0.1669, 0.1674, 0.0572], ["Ga", 0.334, 0.5009, 0.0569], ["Ga", 0.4999, 0.8333, 0.0577], ["Ga", 0.5007, 0.3337, 0.0572], ["Ga", 0.6668, 0.666, 0.0571], ["Ga", 0.8329, 0.9997, 0.0565], ["Ga", 0.667, 0.1669, 0.057], ["Ga", 0.833, 0.5003, 0.0562], ["Ga", 0.9998, 0.8337, 0.0568], ["Ga", 0.0005, 0.3348, 0.0563], ["N", 0.0, 0.5, 0.0712], ["N", 0.1667, 0.8333, 0.0712], ["N", 0.0, 0.0, 0.0712], ["N", 0.1667, 0.3333, 0.0712], ["N", 0.3333, 0.6667, 0.0712], ["N", 0.3333, 0.1667, 0.0712], ["N", 0.5, 0.5, 0.0712], ["N", 0.6667, 0.8333, 0.0712], ["N", 0.5, 0.0, 0.0712], ["N", 0.6667, 0.3333, 0.0712], ["N", 0.8333, 0.6667, 0.0712], ["N", 0.8333, 0.1667, 0.0712], ["Ga", 0.0, 0.5, 0.1143], ["Ga", 0.1667, 0.8333, 0.1143], ["Ga", 0.0, 0.0, 0.1143], ["Ga", 0.1667, 0.3333, 0.1143], ["Ga", 0.3333, 0.6667, 0.1143], ["Ga", 0.3333, 0.1667, 0.1143], ["Ga", 0.5, 0.5, 0.1143], ["Ga", 0.6667, 0.8333, 0.1143], ["Ga", 0.5, 0.0, 0.1143], ["Ga", 0.6667, 0.3333, 0.1143], ["Ga", 0.8333, 0.6667, 0.1143], ["Ga", 0.8333, 0.1667, 0.1143], ["N", 0.1667, 0.6667, 0.1284], ["N", 0.3333, 1.0, 0.1284], ["N", 0.1667, 0.1667, 0.1284], ["N", 0.3333, 0.5, 0.1284], ["N", 0.5, 0.8333, 0.1284], ["N", 0.5, 0.3333, 0.1284], ["N", 0.6667, 0.6667, 0.1284], ["N", 0.8333, 1.0, 0.1284], ["N", 0.6667, 0.1667, 0.1284], ["N", 0.8333, 0.5, 0.1284], ["N", 0.0, 0.8333, 0.1284], ["N", 1.0, 0.3333, 0.1284], ["Ga", 0.1667, 0.6667, 0.1714], ["Ga", 0.3333, 1.0, 0.1714], ["Ga", 0.1667, 0.1667, 0.1714], ["Ga", 0.3333, 0.5, 0.1714], ["Ga", 0.5, 0.8333, 0.1714], ["Ga", 0.5, 0.3333, 0.1714], ["Ga", 0.6667, 0.6667, 0.1714], ["Ga", 0.8333, 1.0, 0.1714], ["Ga", 0.6667, 0.1667, 0.1714], ["Ga", 0.8333, 0.5, 0.1714], ["Ga", 0.0, 0.8333, 0.1714], ["Ga", 1.0, 0.3333, 0.1714], ["N", 0.0, 0.5, 0.1855], ["N", 0.1667, 0.8333, 0.1855], ["N", 0.0, 0.0, 0.1855], ["N", 0.1667, 0.3333, 0.1855], ["N", 0.3333, 0.6667, 0.1855], ["N", 0.3333, 0.1667, 0.1855], ["N", 0.5, 0.5, 0.1855], ["N", 0.6667, 0.8333, 0.1855], ["N", 0.5, 0.0, 0.1855], ["N", 0.6667, 0.3333, 0.1855], ["N", 0.8333, 0.6667, 0.1855], ["N", 0.8333, 0.1667, 0.1855], ["Ga", 0.0, 0.5, 0.2286], ["Ga", 0.1667, 0.8333, 0.2286], ["Ga", 0.0, 0.0, 0.2286], ["Ga", 0.1667, 0.3333, 0.2286], ["Ga", 0.3333, 0.6667, 0.2286], ["Ga", 0.3333, 0.1667, 0.2286], ["Ga", 0.5, 0.5, 0.2286], ["Ga", 0.6667, 0.8333, 0.2286], ["Ga", 0.5, 0.0, 0.2286], ["Ga", 0.6667, 0.3333, 0.2286], ["Ga", 0.8333, 0.6667, 0.2286], ["Ga", 0.8333, 0.1667, 0.2286], ["N", 0.1667, 0.6667, 0.2427], ["N", 0.3333, 1.0, 0.2427], ["N", 0.1667, 0.1667, 0.2427], ["N", 0.3333, 0.5, 0.2427], ["N", 0.5, 0.8333, 0.2427], ["N", 0.5, 0.3333, 0.2427], ["N", 0.6667, 0.6667, 0.2427], ["N", 0.8333, 1.0, 0.2427], ["N", 0.6667, 0.1667, 0.2427], ["N", 0.8333, 0.5, 0.2427], ["N", 0.0, 0.8333, 0.2427], ["N", 1.0, 0.3333, 0.2427], ["H", 0.3333, 1.0, 0.2651], ["H", 0.1667, 0.1667, 0.2651], ["H", 0.3333, 0.5, 0.2651], ["H", 0.5, 0.8333, 0.2651], ["H", 0.6667, 0.6667, 0.2651], ["H", 0.6667, 0.1667, 0.2651], ["H", 0.8333, 0.5, 0.2651], ["H", 0.0, 0.8333, 0.2651], ["H", 1.0, 0.3333, 0.2651], ["O", 0.6524, 0.3101, 0.6597], ["Zr", 0.7698, 0.2686, 0.874], ["O", 0.3554, 0.8459, 0.7152], ["O", 0.2162, 0.1217, 0.7702], ["O", 0.649, 0.3136, 0.9587], ["O", 0.6118, 0.1262, 0.7211], ["Dy", 0.9561, 0.0829, 0.8742], ["O", 0.3246, 0.0975, 0.7127], ["O", 0.4971, 0.9944, 0.6601], ["O", 0.0634, 0.7874, 0.8368], ["O", 0.6432, 0.1088, 0.9023], ["O", 0.3426, 0.9214, 0.9017], ["Dy", 0.2385, 0.2081, 0.9349], ["O", 0.1491, 0.2982, 0.6573], ["O", 0.9331, 0.2051, 0.7159], ["Dy", 0.395, 0.2949, 0.7447], ["Dy", 0.6316, 0.7004, 0.744], ["O", 0.7099, 0.7241, 0.7907], ["Dy", 0.1942, 0.7215, 0.9302], ["Dy", 0.5149, 0.9379, 0.7515], ["O", 0.6633, 0.8969, 0.7226], ["O", 0.4356, 0.6188, 0.7158], ["O", 0.7694, 0.5114, 0.7643], ["Dy", 0.674, 0.4916, 0.9353], ["O", 0.324, 0.685, 0.9606], ["Dy", 0.3129, 0.475, 0.68], ["O", 0.6505, 0.1151, 0.7828], ["Zr", 0.275, 0.5436, 0.7488], ["Dy", 0.1814, 0.7012, 0.6847], ["O", 0.6158, 0.2613, 0.8451], ["O", 0.574, 0.7875, 0.8462], ["O", 0.7612, 0.1075, 0.8488], ["O", 0.0825, 0.2517, 0.8418], ["Dy", 0.4556, 0.64, 0.8129], ["O", 0.6287, 0.7922, 0.9611], ["Dy", 0.193, 0.9304, 0.7442], ["O", 0.0132, 0.5335, 0.9575], ["O", 0.19, 0.3685, 0.7734], ["Dy", 0.9192, 0.8604, 0.8053], ["O", 0.022, 0.9957, 0.7166], ["O", 0.3035, 0.1362, 0.8382], ["O", 0.3614, 0.1686, 0.6565], ["Dy", 0.0541, 0.1677, 0.7483], ["O", 0.258, 0.6073, 0.8296], ["Dy", 0.5288, 0.3814, 0.868], ["O", 0.342, 0.9396, 0.7774], ["Dy", 0.7004, 0.9806, 0.9366], ["O", 0.1533, 0.6138, 0.7668], ["Zr", 0.6975, 0.2919, 0.751], ["Zr", 0.9443, 0.3557, 0.6894], ["Dy", 0.9067, 0.6148, 0.8644], ["O", 0.3379, 0.1385, 0.9625], ["O", 0.9483, 0.269, 0.8939], ["O", 0.4371, 0.7238, 0.7708], ["Dy", 0.2347, 0.2551, 0.8117], ["O", 0.94, 0.0664, 0.7899], ["O", 0.8502, 0.4294, 0.7158], ["Dy", 0.0181, 0.3628, 0.938], ["O", 0.1335, 0.843, 0.9582], ["O", 0.335, 0.6668, 0.6578], ["Dy", 0.5087, 0.8225, 0.6855], ["O", 0.557, 0.8071, 0.9029], ["O", 0.43, 0.4365, 0.8294], ["O", 0.7461, 0.4288, 0.8937], ["O", 0.0294, 0.7556, 0.9008], ["O", 0.831, 0.6412, 0.6546], ["Dy", 0.8552, 0.1975, 0.805], ["Dy", 0.4512, 0.6285, 0.9345], ["O", 0.142, 0.8399, 0.6585], ["Zr", 0.979, 0.8609, 0.9334], ["O", 0.8523, 0.1742, 0.9592], ["O", 0.1448, 0.5018, 0.7101], ["O", 0.5366, 0.2814, 0.7788], ["O", 0.4755, 0.4997, 0.7683], ["O", 0.9853, 0.9901, 0.6581], ["Dy", 0.1305, 0.4525, 0.8622], ["O", 0.3642, 0.9172, 0.8389], ["Dy", 0.2061, 0.7571, 0.8067], ["O", 0.0514, 0.7292, 0.7177], ["Dy", 0.2091, 0.9518, 0.8693], ["O", 0.8338, 0.6892, 0.9569], ["O", 0.0275, 0.7672, 0.7765], ["Dy", 0.9491, 0.8019, 0.6856], ["O", 0.8433, 0.1868, 0.6601], ["Zr", 0.6883, 0.7547, 0.8752], ["O", 0.8866, 0.3598, 0.7712], ["O", 0.7151, 0.594, 0.8467], ["Dy", 0.6664, 0.497, 0.683], ["Dy", 0.8373, 0.0191, 0.6884], ["O", 0.5682, 0.3342, 0.7167], ["O", 0.4975, 0.4962, 0.658], ["Dy", 0.1845, 0.1377, 0.6817], ["Dy", 0.5153, 0.9291, 0.8713], ["O", 0.9351, 0.4404, 0.8499], ["O", 0.185, 0.347, 0.9586], ["O", 0.4968, 0.485, 0.9593], ["O", 0.0226, 0.5074, 0.6579], ["Zr", 0.4998, 0.1492, 0.6864], ["O", 0.8272, 0.8951, 0.908], ["O", 0.5845, 0.5725, 0.8992], ["O", 0.4294, 0.2686, 0.9076], ["O", 0.5325, 0.9955, 0.9608], ["Dy", 0.6344, 0.4977, 0.7995], ["Dy", 0.4634, 0.1094, 0.8115], ["O", 0.8728, 0.8864, 0.8507], ["O", 0.6822, 0.8582, 0.658], ["O", 0.7572, 0.6828, 0.7108], ["O", 0.0254, 0.0261, 0.9587], ["Zr", 0.9658, 0.5803, 0.7513], ["Dy", 0.4877, 0.1245, 0.9328], ["O", 0.1137, 0.0506, 0.8999], ["O", 0.2007, 0.5398, 0.9063], ["O", 0.2454, 0.3091, 0.7152]]}, "definitions": "The barrier for holes is the channel's valence edge less the insulator's, and that for electrons is the insulator's conduction edge less the channel's. By our own rule, the glass's valence edge passes over one filled level for every 20 anions, which in oxides usually puts it 0.2 to 0.7 eV under the highest, and with nitrogen can put it further. Its conduction edge passes over up to as many empty levels that are spread over fewer than ten atoms.", "run_times": ["r²SCAN and HSE06 on the channel's crystal in our DFT code (4 atoms): 11 s on 16 vCPUs (Intel Xeon).", "melt, quench and vibrations of the glass with PET-MAD, 6 runs (104 atoms): 1,072 to 2,290 s each on 4 vCPUs (AMD EPYC, Intel Xeon).", "r²SCAN relaxation of the glass in our DFT code, 6 runs (104 atoms): 164 to 837 s each on 16 vCPUs (Intel Xeon).", "levels of the glass in our DFT code, once with HSE06 and twice with dielectric-dependent PBE0, 6 runs (104 atoms): 377 to 529 s each on 16 vCPUs (Intel Xeon).", "melt and quench of the insulator on the channel with PET-MAD, 10 runs (281 atoms): 565 to 1,528 s each on 16 vCPUs (AMD EPYC, Intel Xeon).", "r²SCAN relaxation of the stack in our DFT code, 10 runs (371 atoms): 270 to 709 s each on 16 vCPUs (AMD EPYC, Intel Xeon)."]}